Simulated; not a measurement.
{"series": "Ions by the loss of Me from BMeX2, in the gas", "what_changes": "the ligand X", "about": "These values are gathered from the members' own records, and the series may have further members that aren't given here. A pair of members is compared in the methods that have both. The methods disagree on it if two put it in opposite orders, each by more than any stated margin, and it's otherwise too close to tell if one is within that margin. Signs are counted likewise. A percentage is null where the mean size is within the margin. Agreement between methods doesn't show that they're right.", "quantities": [{"quantity": "the threshold at 0 K of dissociative attachment, with the electron on what is lost, in eV", "methods_and_checks": ["A threshold is the least energy that an electron has to bring for the parts at rest, with no barrier or resonance calculated, and a negative one means that the step gives out energy. Single points in PySCF, in a triple-zeta basis with diffuse functions (quadruple zeta for CCSD(T)), on ωB97X-D3(BJ) structures, with a shared spin–orbit shift and, unless the value is vertical, zero-point energy. A member may never have been made. Each ion has the lowest form that any start reached. Other isomers weren't searched for, and may lie lower. Thresholds of attachment aren't checked against measurements."], "members": [{"member": "e⁻ + BH2Me → BH2 + CH3⁻ (X = H)", "ωB97M-V": 4.52, "PBE0-D3(BJ)": 4.49, "r²SCAN-D4": 4.34, "B2GP-PLYP-D3(BJ)": 4.44, "CCSD(T)": 4.41}, {"member": "e⁻ + BMeF2 → BF2 + CH3⁻ (X = F)", "ωB97M-V": 4.71, "PBE0-D3(BJ)": 4.64, "r²SCAN-D4": 4.48, "B2GP-PLYP-D3(BJ)": 4.64, "CCSD(T)": 4.61}, {"member": "e⁻ + BMeCl2 → BCl2 + CH3⁻ (X = Cl)", "ωB97M-V": 4.56, "PBE0-D3(BJ)": 4.48, "r²SCAN-D4": 4.3, "B2GP-PLYP-D3(BJ)": 4.49, "CCSD(T)": 4.44}, {"member": "e⁻ + BMeBr2 → BBr2 + CH3⁻ (X = Br)", "ωB97M-V": 4.52, "PBE0-D3(BJ)": 4.44, "r²SCAN-D4": 4.25, "B2GP-PLYP-D3(BJ)": 4.44, "CCSD(T)": 4.38}, {"member": "e⁻ + BMeI2 → BI2 + CH3⁻ (X = I)", "ωB97M-V": 4.43, "PBE0-D3(BJ)": 4.35, "r²SCAN-D4": 4.14, "B2GP-PLYP-D3(BJ)": 4.34, "CCSD(T)": 4.25}, {"member": "e⁻ + BMe(NH2)2 → B(NH2)2 + CH3⁻ (X = NH2, amido)", "ωB97M-V": 4.5, "PBE0-D3(BJ)": 4.41, "r²SCAN-D4": 4.23, "B2GP-PLYP-D3(BJ)": 4.43, "CCSD(T)": 4.4}, {"member": "e⁻ + BMe(NMe2)2 → B(NMe2)2 + CH3⁻ (X = NMe2, dimethylamido)", "ωB97M-V": 4.32, "PBE0-D3(BJ)": 4.2, "r²SCAN-D4": 4.04, "B2GP-PLYP-D3(BJ)": 4.22, "CCSD(T)": 4.21}, {"member": "e⁻ + BMe(OH)2 → B(OH)2 + CH3⁻ (X = OH, hydroxo)", "ωB97M-V": 4.51, "PBE0-D3(BJ)": 4.44, "r²SCAN-D4": 4.28, "B2GP-PLYP-D3(BJ)": 4.45, "CCSD(T)": 4.42}, {"member": "e⁻ + BMe(OMe)2 → B(OMe)2 + CH3⁻ (X = OMe, methoxo)", "ωB97M-V": 4.54, "PBE0-D3(BJ)": 4.44, "r²SCAN-D4": 4.3, "B2GP-PLYP-D3(BJ)": 4.45, "CCSD(T)": 4.45}], "agreement": {"margin": 0.05, "all methods": {"on_each_member's_sign": {"agree": 9, "disagree": 0}, "on_each_pair's_order": {"agree": 20, "disagree": 0, "too_close_to_tell": 16}}, "PBE0-D3(BJ) against ωB97M-V": {"on_each_member's_sign": {"agree": 9, "disagree": 0}, "on_each_pair's_order": {"agree": 22, "disagree": 0, "too_close_to_tell": 14}, "mean_difference": -0.08, "mean_absolute_difference_as_percent_of_the_mean_size": 1.8, "mean_absolute_difference_in_changes_between_members_as_percent_of_their_mean_size": 24.0}, "r²SCAN-D4 against ωB97M-V": {"on_each_member's_sign": {"agree": 9, "disagree": 0}, "on_each_pair's_order": {"agree": 22, "disagree": 0, "too_close_to_tell": 14}, "mean_difference": -0.25, "mean_absolute_difference_as_percent_of_the_mean_size": 5.5, "mean_absolute_difference_in_changes_between_members_as_percent_of_their_mean_size": 34.3}, "B2GP-PLYP-D3(BJ) against ωB97M-V": {"on_each_member's_sign": {"agree": 9, "disagree": 0}, "on_each_pair's_order": {"agree": 22, "disagree": 0, "too_close_to_tell": 14}, "mean_difference": -0.0789, "mean_absolute_difference_as_percent_of_the_mean_size": 1.7, "mean_absolute_difference_in_changes_between_members_as_percent_of_their_mean_size": 13.2}, "CCSD(T) against ωB97M-V": {"on_each_member's_sign": {"agree": 9, "disagree": 0}, "on_each_pair's_order": {"agree": 20, "disagree": 0, "too_close_to_tell": 16}, "mean_difference": -0.116, "mean_absolute_difference_as_percent_of_the_mean_size": 2.6, "mean_absolute_difference_in_changes_between_members_as_percent_of_their_mean_size": 27.5}}}, {"quantity": "the threshold at 0 K of dissociative ionisation, in eV", "methods_and_checks": ["A threshold is the least energy that an electron has to bring for the parts at rest, with no barrier or resonance calculated, and a negative one means that the step gives out energy. Single points in PySCF, in a triple-zeta basis with diffuse functions (quadruple zeta for CCSD(T)), on ωB97X-D3(BJ) structures, with a shared spin–orbit shift and, unless the value is vertical, zero-point energy. A member may never have been made. Each ion has the lowest form that any start reached. Other isomers weren't searched for, and may lie lower. The check that follows covers only the members that are marked as within it. On 16 measured thresholds of dissociative ionisation (of halomethanes, three hydrides and three carbonyls), ωB97M-V is off by a mean of 0.25 eV (2.1%), which passes the limit of 3% that was set beforehand, as do its trends."], "members": [{"member": "e⁻ + BH2Me → BH2⁺ + CH3 + 2 e⁻ (X = H)", "ωB97M-V": 12.73, "PBE0-D3(BJ)": 12.85, "r²SCAN-D4": 12.75, "B2GP-PLYP-D3(BJ)": 12.6, "CCSD(T)": 12.67}, {"member": "e⁻ + BMeCl2 → BCl2⁺ + CH3 + 2 e⁻ (X = Cl)", "ωB97M-V": 11.82, "PBE0-D3(BJ)": 11.85, "r²SCAN-D4": 11.65, "B2GP-PLYP-D3(BJ)": 11.74, "CCSD(T)": 11.84}, {"member": "e⁻ + BMeBr2 → BBr2⁺ + CH3 + 2 e⁻ (X = Br)", "ωB97M-V": 11.58, "PBE0-D3(BJ)": 11.58, "r²SCAN-D4": 11.36, "B2GP-PLYP-D3(BJ)": 11.46, "CCSD(T)": 11.56}, {"member": "e⁻ + BMeI2 → BI2⁺ + CH3 + 2 e⁻ (X = I)", "ωB97M-V": 11.22, "PBE0-D3(BJ)": 11.16, "r²SCAN-D4": 10.92, "B2GP-PLYP-D3(BJ)": 11.01, "CCSD(T)": 11.1}, {"member": "e⁻ + BMe(NH2)2 → B(NH2)2⁺ + CH3 + 2 e⁻ (X = NH2, amido)", "ωB97M-V": 10.2, "PBE0-D3(BJ)": 10.22, "r²SCAN-D4": 10.06, "B2GP-PLYP-D3(BJ)": 10.16, "CCSD(T)": 10.28}, {"member": "e⁻ + BMe(NMe2)2 → B(NMe2)2⁺ + CH3 + 2 e⁻ (X = NMe2, dimethylamido)", "ωB97M-V": 9.18, "PBE0-D3(BJ)": 9.15, "r²SCAN-D4": 9.0, "B2GP-PLYP-D3(BJ)": 9.02, "CCSD(T)": 9.2}, {"member": "e⁻ + BMe(OH)2 → B(OH)2⁺ + CH3 + 2 e⁻ (X = OH, hydroxo)", "ωB97M-V": 11.2, "PBE0-D3(BJ)": 11.22, "r²SCAN-D4": 11.06, "B2GP-PLYP-D3(BJ)": 11.14, "CCSD(T)": 11.29}, {"member": "e⁻ + BMe(OMe)2 → B(OMe)2⁺ + CH3 + 2 e⁻ (X = OMe, methoxo)", "ωB97M-V": 10.47, "PBE0-D3(BJ)": 10.48, "r²SCAN-D4": 10.36, "B2GP-PLYP-D3(BJ)": 10.33, "CCSD(T)": 10.54}], "agreement": {"margin": 0.05, "all methods": {"on_each_member's_sign": {"agree": 8, "disagree": 0}, "on_each_pair's_order": {"agree": 27, "disagree": 0, "too_close_to_tell": 1}}, "PBE0-D3(BJ) against ωB97M-V": {"on_each_member's_sign": {"agree": 8, "disagree": 0}, "on_each_pair's_order": {"agree": 27, "disagree": 0, "too_close_to_tell": 1}, "mean_difference": 0.0138, "mean_absolute_difference_as_percent_of_the_mean_size": 0.3, "mean_absolute_difference_in_changes_between_members_as_percent_of_their_mean_size": 4.5}, "r²SCAN-D4 against ωB97M-V": {"on_each_member's_sign": {"agree": 8, "disagree": 0}, "on_each_pair's_order": {"agree": 27, "disagree": 0, "too_close_to_tell": 1}, "mean_difference": -0.155, "mean_absolute_difference_as_percent_of_the_mean_size": 1.4, "mean_absolute_difference_in_changes_between_members_as_percent_of_their_mean_size": 8.1}, "B2GP-PLYP-D3(BJ) against ωB97M-V": {"on_each_member's_sign": {"agree": 8, "disagree": 0}, "on_each_pair's_order": {"agree": 27, "disagree": 0, "too_close_to_tell": 1}, "mean_difference": -0.117, "mean_absolute_difference_as_percent_of_the_mean_size": 1.1, "mean_absolute_difference_in_changes_between_members_as_percent_of_their_mean_size": 5.2}, "CCSD(T) against ωB97M-V": {"on_each_member's_sign": {"agree": 8, "disagree": 0}, "on_each_pair's_order": {"agree": 27, "disagree": 0, "too_close_to_tell": 1}, "mean_difference": 0.01, "mean_absolute_difference_as_percent_of_the_mean_size": 0.5, "mean_absolute_difference_in_changes_between_members_as_percent_of_their_mean_size": 6.7}}}, {"quantity": "the threshold at 0 K of dissociative attachment, with the electron on what remains, in eV", "methods_and_checks": ["A threshold is the least energy that an electron has to bring for the parts at rest, with no barrier or resonance calculated, and a negative one means that the step gives out energy. Single points in PySCF, in a triple-zeta basis with diffuse functions (quadruple zeta for CCSD(T)), on ωB97X-D3(BJ) structures, with a shared spin–orbit shift and, unless the value is vertical, zero-point energy. A member may never have been made. Each ion has the lowest form that any start reached. Other isomers weren't searched for, and may lie lower. Thresholds of attachment aren't checked against measurements."], "members": [{"member": "e⁻ + BH2Me → BH2⁻ + CH3 (X = H)", "note": "The singlet of BH2⁻ lies too close to its triplet to be sure of its spin.", "ωB97M-V": 4.3, "PBE0-D3(BJ)": 4.02, "r²SCAN-D4": 3.72, "B2GP-PLYP-D3(BJ)": 4.25, "CCSD(T)": 4.2}, {"member": "e⁻ + BMeCl2 → BCl2⁻ + CH3 (X = Cl)", "ωB97M-V": 3.19, "PBE0-D3(BJ)": 3.25, "r²SCAN-D4": 3.08, "B2GP-PLYP-D3(BJ)": 3.21, "CCSD(T)": 3.06}, {"member": "e⁻ + BMeBr2 → BBr2⁻ + CH3 (X = Br)", "ωB97M-V": 2.88, "PBE0-D3(BJ)": 2.92, "r²SCAN-D4": 2.73, "B2GP-PLYP-D3(BJ)": 2.89, "CCSD(T)": 2.72}, {"member": "e⁻ + BMeI2 → BI2⁻ + CH3 (X = I)", "ωB97M-V": 2.52, "PBE0-D3(BJ)": 2.55, "r²SCAN-D4": 2.34, "B2GP-PLYP-D3(BJ)": 2.55, "CCSD(T)": 2.34}, {"member": "e⁻ + BMe(NH2)2 → B(NH2)2⁻ + CH3 (X = NH2, amido)", "ωB97M-V": 4.49, "PBE0-D3(BJ)": 4.44, "r²SCAN-D4": 4.24, "B2GP-PLYP-D3(BJ)": 4.41, "CCSD(T)": 4.3}, {"member": "e⁻ + BMe(NMe2)2 → B(NMe2)2⁻ + CH3 (X = NMe2, dimethylamido)", "ωB97M-V": 4.38, "PBE0-D3(BJ)": 4.36, "r²SCAN-D4": 4.14, "B2GP-PLYP-D3(BJ)": 4.34, "CCSD(T)": 4.26}, {"member": "e⁻ + BMe(OH)2 → B(OH)2⁻ + CH3 (X = OH, hydroxo)", "ωB97M-V": 4.0, "PBE0-D3(BJ)": 4.04, "r²SCAN-D4": 3.87, "B2GP-PLYP-D3(BJ)": 4.0, "CCSD(T)": 3.91}, {"member": "e⁻ + BMe(OMe)2 → B(OMe)2⁻ + CH3 (X = OMe, methoxo)", "ωB97M-V": 4.05, "PBE0-D3(BJ)": 4.06, "r²SCAN-D4": 3.9, "B2GP-PLYP-D3(BJ)": 4.06, "CCSD(T)": 3.99}], "agreement": {"margin": 0.05, "all methods": {"on_each_member's_sign": {"agree": 8, "disagree": 0}, "on_each_pair's_order": {"agree": 24, "disagree": 2, "too_close_to_tell": 2}}, "PBE0-D3(BJ) against ωB97M-V": {"on_each_member's_sign": {"agree": 8, "disagree": 0}, "on_each_pair's_order": {"agree": 25, "disagree": 0, "too_close_to_tell": 3}, "mean_difference": -0.0212, "mean_absolute_difference_as_percent_of_the_mean_size": 1.8, "mean_absolute_difference_in_changes_between_members_as_percent_of_their_mean_size": 12.3}, "r²SCAN-D4 against ωB97M-V": {"on_each_member's_sign": {"agree": 8, "disagree": 0}, "on_each_pair's_order": {"agree": 25, "disagree": 2, "too_close_to_tell": 1}, "mean_difference": -0.224, "mean_absolute_difference_as_percent_of_the_mean_size": 6.0, "mean_absolute_difference_in_changes_between_members_as_percent_of_their_mean_size": 17.0}, "B2GP-PLYP-D3(BJ) against ωB97M-V": {"on_each_member's_sign": {"agree": 8, "disagree": 0}, "on_each_pair's_order": {"agree": 27, "disagree": 0, "too_close_to_tell": 1}, "mean_difference": -0.0125, "mean_absolute_difference_as_percent_of_the_mean_size": 0.8, "mean_absolute_difference_in_changes_between_members_as_percent_of_their_mean_size": 5.2}, "CCSD(T) against ωB97M-V": {"on_each_member's_sign": {"agree": 8, "disagree": 0}, "on_each_pair's_order": {"agree": 26, "disagree": 0, "too_close_to_tell": 2}, "mean_difference": -0.129, "mean_absolute_difference_as_percent_of_the_mean_size": 3.5, "mean_absolute_difference_in_changes_between_members_as_percent_of_their_mean_size": 6.3}}}]}